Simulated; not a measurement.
{"formula": "C8H8ClN3S", "space_group": "P-1", "property": "band gap", "method": {"name": "HSE06, without phonons or spin–orbit coupling, but for the values that name the coupling", "program": "dft", "known_error": ""}, "notes": ["Coordinates of k are in the reciprocal axes of the conventional cell."], "structure": {"cell": {"a": 5.604, "b": 7.644, "c": 11.117, "alpha": 84.54, "beta": 76.42, "gamma": 78.2}, "sites": [["C", "2i", 0.033, 0.1673, 0.2894], ["C", "2i", 0.1783, 0.3084, 0.0799], ["C", "2i", 0.2265, 0.1939, 0.1811], ["C", "2i", 0.3387, 0.8809, 0.9251], ["C", "2i", 0.3676, 0.3279, 0.9774], ["C", "2i", 0.3917, 0.7664, 0.0239], ["C", "2i", 0.4183, 0.3162, 0.4458], ["C", "2i", 0.4693, 0.0981, 0.1762], ["H", "2i", -0.0105, 0.3789, 0.0817], ["H", "2i", 0.0785, 0.0543, 0.3533], ["H", "2i", 0.1514, 0.9542, 0.927], ["H", "2i", 0.1903, 0.5478, 0.4064], ["H", "2i", 0.3133, 0.9077, 0.549], ["H", "2i", 0.3304, 0.4137, 0.898], ["H", "2i", 0.499, 0.5139, 0.3182], ["H", "2i", 0.5093, 0.006, 0.2528], ["N", "2i", 0.1836, 0.73, 0.6894], ["N", "2i", 0.348, 0.7804, 0.5875], ["N", "2i", 0.3641, 0.4712, 0.3848], ["S", "2i", 0.211, 0.2353, 0.5642], ["Cl", "2i", 0.1557, 0.7423, 0.1536]], "relaxed_in": "r²SCAN+rVV10", "starting_structure": "a measured one from the Crystallography Open Database"}, "values": {"band_gap_eV": 3.36, "gap_type": "indirect", "valence_top_at": "zone-boundary point k = (0, 0.5, 0.5)", "conduction_bottom_at": "zone-boundary point k = (0.5, 0.5, 0)", "least_direct_gap_eV": 3.46, "least_direct_gap_at": "zone-boundary point k = (0.5, 0.5, 0)", "band_gap_with_spin_orbit_eV": 3.36}, "ground_state": {"method": "r²SCAN+rVV10", "program": "dft", "energy_above_hull_meV_per_atom": 273, "band_gap_eV": 2.62, "magnetic_order": "none"}, "notes_on_the_results": {"notes": ["Spin–orbit coupling doesn't change the gap in r²SCAN on this structure, and so is taken not to change HSE06's."]}, "run_times": {"this_property": ["HSE06 single point with band energies (42 atoms, 24 k-points, bands at 5 k-points): 24 s on 32 vCPUs (AMD EPYC).", "r²SCAN single point, 2 runs (42 atoms): 7 s (24 k-points) and 17 s (100 k-points) on 16 vCPUs (AMD EPYC).", "r²SCAN single point with band energies, 4 runs (42 atoms, 24 k-points): from 7 s to 20 s (both of those: bands at 15 k-points) on 16 vCPUs, summing to 57 s.", "r²SCAN+SOC single point with band energies (42 atoms, 24 k-points, with a search for the band edges over many further k-points): 21 s on 16 vCPUs (AMD EPYC).", "Together these used 40 vCPU-minutes.", "Of these, the runs added for a study of the band edges with spin–orbit coupling (methods run: r²SCAN, r²SCAN+SOC) used 27 vCPU-minutes.", "A calculation may also rest on runs that weren't added for it."]}}